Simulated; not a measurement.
{"property": "formation energy and charge levels of a defect in a 2D semiconductor or insulator", "host": "monolayer InSe (GaSe type)", "formula": "InSe", "defect": "Fe on a site of Se", "symbol": "Fe_Se", "series": ["Atoms on a site of Se, in monolayer InSe, with what is put in changing", "Monolayers with Fe on the site of an anion, with the host changing"], "method": "Plane-wave PAW DFT in our DFT code, on a free-standing monolayer that repeats only in its plane, with no symmetry and no vibrations. r²SCAN+rVV10 made 111 rough relaxations in a cell of 36 sites at one k-point, from different sites, remade bonds, random moves and net spins, and from the lowest neutral shapes among 120 relaxations in a learned potential. The search had no starts from the learned potential PET-MAD. In 3,051 other cases its starts gave a neutral form over 0.1 eV (4% of a typical gap) below the other first starts' in 1.0%, and such a form of another defect in 2.4%. That test covered only neutral states. r²SCAN+rVV10 relaxed the lowest few at each charge in the main cell of 144 sites at Γ, and HSE06, which has no dispersion here, relaxed the lowest few of those, and each charge's shape at the next. r²SCAN+rVV10 also tried HSE06's lowest. rev-vdW-DF2 relaxed only r²SCAN+rVV10's lowest, or failing that HSE06's. Each of these three functionals has its own lattice, which is held. Forces were brought under 0.025 eV/Å. The charges from −2 to +2 were tried. The screened hybrid is a single point on HSE06's structure. It is r²SCAN with a share of exact exchange that follows the sheet's calculated screening, from 14% at short range to 100% at long range. Spin–orbit coupling is only in the values that name it, which are single points with any moment along the normal. Each listed charge's lowest state in the main cell was tested by our DFT code's search for lower electronic states. A charged cell is corrected to a lone defect by our own form of the dielectric-slab correction (after Komsa and others, Phys. Rev. X 4, 031044), with r²SCAN+rVV10's static polarisabilities and the far atoms' potentials.", "lab_check_and_known_error": "This kind missed its lab check for levels, sites and ionisation energies, and passed it for the type of doping. The levels were measured by tunnelling in Mo and W dichalcogenides on substrates, while these sheets are free, and are themselves uncertain by 0.1 to 0.35 eV. With spin–orbit shifts added, HSE06's one-electron levels missed 21 measured depths by 0.30 eV on average (14% of the gap, against a mark of 10%), mostly by being shallower, and ordered 87% of clearly different pairs rightly. Its charge transition levels missed 12 by 0.29 eV (15%), the screened hybrid's by 0.27 (14%), and both ordered only 55% rightly. HSE06 had the measured type of doping in 24 of 26 cases, and the site, shape or spin in 10 of 14, some of them measured on thicker crystals, and two hosts' ionisation energies missed by 3% on average. Before doubtful measurements were set aside those were 25 of 29, 10 of 15 and, for three hosts, 6%. No formation energy was checked against a measurement. In r²SCAN+rVV10, and mostly in Mo and W dichalcogenides, a cell about twice as large moved formation energies and levels by 0.02 eV on average (under 1% of the mean energy or gap), though a shallow carrier's can move by 0.2. In that functional VASP repeated 49 formation energies to 0.02 eV on average (0.7% of their mean size), and 99 levels to under 0.01 eV (0.3% of the gap). In 59 cases from across this kind, a search with three times the starts found an HSE06 state that was over 0.1 eV lower (4% of a typical gap) at 10 of 195 charges, by up to 0.85 eV, though at none in a Mo or W dichalcogenide.", "definitions": "A defect counts as named while its guests stay near their sites and no other atom leaves its own by most of a bond. Other defects of the same atoms, such as swaps, weren't searched in full. Charge transition levels are thermodynamic, between the lowest shapes and spins found at each charge, and include the weakly screened energy of charging a sheet in vacuum. Of the band gaps, only the screened hybrid's and G₀W₀'s have that energy too, so a level just beyond another method's edge (a negative depth) can be inside a free sheet's gap. The screened hybrid's depths can be a few tenths of an eV too large, as its gap is mostly wider than G₀W₀'s and lacks spin–orbit coupling. A substrate or a dielectric would narrow the gap, and make donors and acceptors shallower. A carrier spreads over the cell if its mean weight on the outer half of the atoms is over 60% of that on all. A charge that is only such a carrier isn't counted, and a method that doesn't hold a charge has no value for its levels. A defect that is positive at mid-gap acts as a donor, and one that is negative as an acceptor, while a neutral one may still be a deep trap. There two charges are given where a level lies within 0.1 eV, and a neutral defect's spread carrier counts as given up. The screening length is 2π times the in-plane polarisability. One-electron levels are Kohn–Sham eigenvalues above that method's valence band, aligned by the far atoms with no charge correction. They're among the ten bands on either side of the last filled one, less those that spread over the cell. Without spin or spin–orbit coupling each holds two electrons. HSE06's solid reservoirs have r²SCAN+rVV10's cells, which are scaled to its own minimum unless they hold layers, chains or molecules. In a limit that is rich in one of the host's elements, the monolayer sets the other's, and no further compound is considered. A method in which the monolayer is unstable against its elements has no such limits. Heights count from the bent sheet, and nearest atoms are in Å from the defect's middle, with z along the normal. Moments are Hirshfeld's. A small v is a vacancy.", "notes": ["The functionals differ over magnetic metals, and HSE06 suits them least, so formation energies from metallic Fe are less sure, though the levels don't rest on that. In HSE06, r²SCAN+rVV10 and rev-vdW-DF2 that metal has 2.9, 2.6 and 2.1 μB, and a cohesion of 3.3, 4.9 and 5.0 eV an atom.", "In HSE06 and r²SCAN+rVV10 neutral Fe_Se is metastable, since the same atoms are lower as another defect, which is described at the end. No barrier between them was calculated, and no other neutral value is of that form.", "Fe_Se(+2) has opposed moments in HSE06, which favours them, so it may be a broken-symmetry stand-in for the true spin state. Its largest moment is 3.1 μB there, and 3.1 in r²SCAN+rVV10.", "Fe_Se(+2) ended with other moments in r²SCAN+rVV10 with spin–orbit coupling than it started with.", "Fe_Se(0) has opposed moments in HSE06, which favours them, so it may be a broken-symmetry stand-in for the true spin state. Its largest moment is 2.9 μB there, and 2.7 in r²SCAN+rVV10.", "At the charge +1 the atoms ended as another defect than HSE06's, or didn't settle, in rev-vdW-DF2, so those values are left out.", "At the charge -2, HSE06 didn't hold a further electron at the defect."], "host_values": {"lattice_constants_Å": {"HSE06": [4.039], "r²SCAN+rVV10": [4.007], "rev-vdW-DF2": [4.049]}, "bonds_in_HSE06_Å": {"In–Se": [2.65], "In–In": [2.8]}, "band_gap_eV": {"HSE06": 2.27, "screened hybrid": 3.18, "r²SCAN+rVV10": 2.07, "rev-vdW-DF2": 1.46, "r²SCAN+rVV10 with spin–orbit coupling": 2.05, "G₀W₀ from r²SCAN, on HSE06's structure": 3.02}, "valence_band_from_the_vacuum_eV": {"HSE06": -6.43, "screened hybrid": -6.95, "r²SCAN+rVV10": -6.27, "rev-vdW-DF2": -6.16, "r²SCAN+rVV10 with spin–orbit coupling": -6.24}, "static_screening_length_in_r²SCAN+rVV10_Å": 40.1, "carriers_trapped_by_the_perfect_sheet": {"about": "In the same cells and methods, the sheet with no defect was searched for a pair of holes or of electrons that traps itself, from joined atoms and broken bonds, and in HSE06 for a single carrier, from a few distortions. A positive depth means that they are lower trapped than in the band, and a negative one that the state is metastable. No barrier to trapping was calculated, and none of this was checked against a measurement.", "states": [{"carriers": "a hole", "structure_in_HSE06": "No bond is made or broken. The largest moment is 0.09 μB, on Se.", "transition": "(+1/0)", "above_the_valence_band_eV": {"HSE06": -0.24, "screened hybrid": 0.2}}, {"carriers": "two holes", "structure_in_HSE06": "One In lies 1.09 Å outwards from a site of In, with 3 Se at 2.52 Å. One In lies 1.09 Å outwards from a site of In, with 3 Se at 2.52 Å. Those two sites are 2.80 Å apart, one above the other.", "transition": "(+2/0)", "above_the_valence_band_eV": {"HSE06": -0.41, "screened hybrid": -0.05, "r²SCAN+rVV10": -0.74}}]}, "formation_energy_eV_per_formula_unit": {"HSE06": -1.29, "r²SCAN+rVV10": -1.2, "rev-vdW-DF2": -0.89}}, "formation_energy_when_neutral_eV": {"caution": "Some of these results are doubtful; see the notes after them.", "from bcc Fe and solid Se (P3_121)": {"HSE06": 4.16, "r²SCAN+rVV10": 4.64, "rev-vdW-DF2": 4.36}, "on the two limits": "They are lower bounds, since a guest's own compounds with the host's elements may form first, which can raise them by several eV.", "In-rich, with Fe from bcc Fe": {"HSE06": 2.87, "r²SCAN+rVV10": 3.44, "rev-vdW-DF2": 3.47}, "Se-rich, with Fe from bcc Fe": {"HSE06": 4.16, "r²SCAN+rVV10": 4.64, "rev-vdW-DF2": 4.36}, "notes_on_the_results": {"caution": ["At the charge 0 the same atoms were 0.2 eV lower as another defect, in HSE06, which isn't counted."]}}, "charge_with_the_Fermi_level_at_mid_gap": {"HSE06": "+1 or 0", "screened hybrid": "+1 or 0", "r²SCAN+rVV10": "0"}, "charges_stable_within_the_gap": {"HSE06": [1, 0, -1], "screened hybrid": [1, 0, -1]}, "charge_transition_levels": [{"transition": "(+2/+1)", "caution": "Some of these results are doubtful; see the notes after them.", "from_the_vacuum_eV": {"HSE06": -7.12, "screened hybrid": -7.19, "r²SCAN+rVV10": -7.08, "r²SCAN+rVV10 with spin–orbit coupling": -7.05}, "above_the_valence_band_eV": {"HSE06": -0.68, "screened hybrid": -0.24, "r²SCAN+rVV10": -0.81, "r²SCAN+rVV10 with spin–orbit coupling": -0.81}, "below_the_conduction_band_eV": {"HSE06": 2.95, "screened hybrid": 3.42, "r²SCAN+rVV10": 2.88, "r²SCAN+rVV10 with spin–orbit coupling": 2.86}, "notes_on_the_results": {"caution": ["In HSE06 and the screened hybrid the perfect sheet's own level for trapped holes is deeper than this one or within 0.2 eV of it, so in this step the defect holds them little better, if at all. At the charge +2 the same atoms were 0.4 eV lower as another defect, in HSE06, which isn't counted. At the charge +1 the same atoms were 0.4 eV lower as another defect, in r²SCAN+rVV10's rough search, though against the neutral state the counted one then gained most of that in the main cell."]}}, {"transition": "(+1/0)", "caution": "Some of these results are doubtful; see the notes after them.", "from_the_vacuum_eV": {"HSE06": -5.25, "screened hybrid": -5.37, "r²SCAN+rVV10": -5.41, "r²SCAN+rVV10 with spin–orbit coupling": -5.41}, "above_the_valence_band_eV": {"HSE06": 1.18, "screened hybrid": 1.58, "r²SCAN+rVV10": 0.86, "r²SCAN+rVV10 with spin–orbit coupling": 0.83}, "below_the_conduction_band_eV": {"HSE06": 1.08, "screened hybrid": 1.6, "r²SCAN+rVV10": 1.21, "r²SCAN+rVV10 with spin–orbit coupling": 1.21}, "notes_on_the_results": {"caution": ["At the charge +1 the same atoms were 0.4 eV lower as another defect, in r²SCAN+rVV10's rough search, though against the neutral state the counted one then gained most of that in the main cell. At the charge 0 the same atoms were 0.2 eV lower as another defect, in HSE06, which isn't counted."]}}, {"transition": "(0/-1)", "caution": "Some of these results are doubtful; see the notes after them.", "from_the_vacuum_eV": {"HSE06": -4.45, "screened hybrid": -4.52, "r²SCAN+rVV10": -4.34, "rev-vdW-DF2": -4.41, "r²SCAN+rVV10 with spin–orbit coupling": -4.34}, "above_the_valence_band_eV": {"HSE06": 1.98, "screened hybrid": 2.43, "r²SCAN+rVV10": 1.93, "rev-vdW-DF2": 1.75, "r²SCAN+rVV10 with spin–orbit coupling": 1.9}, "below_the_conduction_band_eV": {"HSE06": 0.28, "screened hybrid": 0.75, "r²SCAN+rVV10": 0.14, "rev-vdW-DF2": -0.29, "r²SCAN+rVV10 with spin–orbit coupling": 0.14}, "notes_on_the_results": {"caution": ["At the charge 0 the same atoms were 0.2 eV lower as another defect, in HSE06, which isn't counted."]}}], "agreement_of_the_methods": "HSE06, r²SCAN+rVV10 and rev-vdW-DF2 agree on the sign of the formation energy from the elements, and span 0.48 eV, or 10% of the largest. HSE06, screened hybrid and r²SCAN+rVV10 agree on its charge at mid-gap, though a level lies close to there. From the vacuum, the 3 functionals' (+2/+1) levels span 0.11 eV, or 5% of HSE06's gap. From the vacuum, the 3 functionals' (+1/0) levels span 0.16 eV, or 7% of HSE06's gap. From the vacuum, the 4 functionals' (0/-1) levels span 0.18 eV, or 8% of HSE06's gap.", "states": [{"charge": 2, "method": "HSE06", "net_spin_μB": 2, "structure": "One Fe lies 0.08 Å beyond the sheet's outer plane of atoms, in a hollow, with 2 Se at 2.60 Å and 3 In at 2.76 (×2) and 3.16 Å. A site of Se is empty, and around it In–In is 3.52 (×2) and 4.50 Å, against 4.04 Å in the perfect sheet. The sheet bends by 0.2 Å across the cell.", "largest_moments_μB": ["Fe 3.07", "In -0.20", "In -0.17", "Se -0.10", "Se -0.10", "Se -0.08", "Se -0.08"], "Bader_charges_e": ["Fe +0.49"], "one_electron_levels_in_the_gap_eV": {"HSE06": ["0.54: up, empty, 49% on Se, 43% on In, 8% on Fe", "1.85: up, empty, 59% on In, 32% on Se, 9% on Fe", "2.12: up, empty, 55% on In, 36% on Se, 9% on Fe", "1.93: down, empty, 49% on In, 26% on Se, 24% on Fe", "2.08: down, empty, 51% on In, 33% on Se, 17% on Fe"], "r²SCAN+rVV10 with spin–orbit coupling": ["0.18: empty", "1.38: empty", "1.48 (×2): empty", "1.77: empty", "1.89: empty", "1.94: empty"]}, "charge_correction_eV": 2.73, "nearest_atoms": ["Fe 0.61 -0.35 2.51", "In -2.00 1.15 1.55", "Se 1.25 -2.87 2.50", "Se 3.11 0.36 2.50", "In -0.83 -2.12 0.95", "In 1.42 1.78 0.95", "In 3.42 -1.98 1.21", "Se -2.47 3.65 2.42", "Se -4.39 0.31 2.42", "Se 1.44 3.83 2.53", "Se -2.60 -3.16 2.53"]}, {"charge": 1, "method": "HSE06", "net_spin_μB": 3, "structure": "One Fe lies 0.12 Å outwards and 1.38 Å sideways from a site of Se, with 2 Se at 2.64 Å and 2 In at 2.70 Å. From it, that site's other neighbours are 1 In at 3.33 Å. Around a taken site of Se, In–In has closed from 4.04 to 3.47 Å (×2). The sheet bends by 0.2 Å across the cell.", "largest_moments_μB": ["Fe 3.14"], "Bader_charges_e": ["Fe +0.41"], "one_electron_levels_in_the_gap_eV": {"HSE06": ["0.10: up, filled, 57% on Se, 37% on In, 6% on Fe", "1.93: up, empty, 58% on In, 33% on Se, 9% on Fe", "2.20: up, empty, 48% on In, 42% on Se, 10% on Fe", "0.12: down, filled, 56% on Se, 38% on In, 6% on Fe", "2.09: down, empty, 50% on In, 27% on Se, 23% on Fe"], "r²SCAN+rVV10 with spin–orbit coupling": ["0.10 (×2): filled", "1.50: empty", "1.59 (×2): empty", "1.91: empty", "1.99: empty"]}, "charge_correction_eV": 0.69, "nearest_atoms": ["Fe 0.60 -0.34 2.58", "In -2.10 1.21 1.41", "Se 1.27 -2.90 2.50", "Se 3.15 0.35 2.50", "In -0.83 -1.98 0.98", "In 1.30 1.71 0.98", "In 3.43 -1.98 1.23", "Se -2.46 3.65 2.54", "Se -4.40 0.31 2.54", "Se -2.59 -3.14 2.52", "Se 1.42 3.81 2.52"], "next_states_found": [{"higher_by_eV": {"HSE06": 0.13}, "net_spin_μB": 3, "structure": "One Fe lies 0.27 Å outwards and 0.05 Å sideways from a site of Se, with 3 In at 2.81 Å."}]}, {"charge": 0, "method": "HSE06", "net_spin_μB": 2, "structure": "One Fe lies 1.11 Å sideways from a site of Se, with 3 In at 2.64 (×2) and 2.87 Å and 2 Se at 2.83 Å. Around a taken site of Se, In–In has closed from 4.04 to 3.32 Å (×2). The sheet bends by 0.2 Å across the cell.", "largest_moments_μB": ["Fe 2.88", "In -0.17", "In -0.17", "In -0.10"], "Bader_charges_e": ["Fe +0.32"], "one_electron_levels_in_the_gap_eV": {"HSE06": ["0.23: up, filled, 55% on Se, 39% on In, 6% on Fe", "2.03: up, empty, 57% on In, 32% on Se, 11% on Fe", "0.04: down, filled, 52% on Fe, 32% on Se, 16% on In", "0.22: down, filled, 53% on Se, 37% on In, 10% on Fe", "0.33: down, filled, 64% on Fe, 20% on In, 16% on Se", "0.82: down, filled, 51% on In, 30% on Se, 18% on Fe"], "r²SCAN+rVV10 with spin–orbit coupling": ["0.24 (×2): filled", "0.57: filled", "0.67: filled", "0.90: filled", "1.79: empty"]}, "nearest_atoms": ["Fe 0.00 0.00 2.54", "In -2.32 1.34 1.50", "In 0.91 1.99 1.07", "In -1.27 -1.78 1.07", "Se 2.77 0.57 2.51", "Se 0.90 -2.69 2.51", "In 3.01 -1.74 1.24", "Se -4.76 0.51 2.57", "Se -2.82 3.86 2.57"], "next_states_found": [{"higher_by_eV": {"HSE06": 0.0}, "net_spin_μB": 2, "structure": "One Fe lies 0.11 Å outwards and 0.97 Å sideways from a site of Se, with 3 In at 2.61, 2.69 and 2.83 Å and 1 Se at 2.68 Å. Around a taken site of Se, In–In has closed from 4.04 to 3.39 Å and In–In has closed from 4.04 to 3.42 Å. The sheet bends by 0.2 Å across the cell. Its moments are opposed (a broken-symmetry state), so this isn't a true gap between multiplets."}, {"higher_by_eV": {"HSE06": 0.07}, "net_spin_μB": 4, "structure": "One Fe lies 0.17 Å outwards and 0.86 Å sideways from a site of Se, with 3 In at 2.64, 2.68 and 2.87 Å and 1 Se at 2.68 Å. Around a taken site of Se, In–In has closed from 4.04 to 3.29 Å. The sheet bends by 0.2 Å across the cell."}]}, {"charge": -1, "method": "HSE06", "net_spin_μB": 3, "structure": "One Fe lies 0.13 Å outwards and 0.92 Å sideways from a site of Se, with 3 In at 2.57, 2.62 and 2.76 Å and 1 Se at 2.63 Å. Around a taken site of Se, In–In has closed from 4.04 to 3.50 Å. Of the host's atoms, these have drawn together: In–In from 4.04 to 3.15 Å.", "largest_moments_μB": ["Fe 3.11"], "Bader_charges_e": ["Fe +0.31"], "one_electron_levels_in_the_gap_eV": {"HSE06": ["0.06: up, filled, 65% on Se, 35% on In", "0.12: up, filled, 64% on Se, 35% on In", "0.31: up, filled, 53% on Se, 39% on In, 8% on Fe", "1.38: up, filled, 52% on In, 32% on Se, 16% on Fe", "0.06 (×2): down, filled, 60% on Se, 32% on In, 7% on Fe", "0.17: down, filled, 42% on Se, 36% on Fe, 22% on In", "0.42: down, filled, 37% on Se, 32% on Fe, 31% on In", "0.54: down, filled, 60% on Fe, 24% on In, 16% on Se", "1.03: down, filled, 53% on In, 31% on Se, 16% on Fe"], "r²SCAN+rVV10 with spin–orbit coupling": ["0.07 (×3): filled", "0.12: filled", "0.31 (×2): filled", "0.67: filled", "0.88: filled", "1.09: filled", "1.39: filled"]}, "charge_correction_eV": 0.65, "nearest_atoms": ["Fe 0.00 0.00 2.75", "In -2.09 1.37 1.56", "In 1.35 1.95 1.64", "In -1.13 -1.59 1.07", "Se 1.22 -2.32 2.57", "Se 3.65 0.85 2.65", "Se -2.44 3.99 2.64", "In 3.43 -1.41 1.36", "Se -4.53 0.64 2.65", "Se -2.76 -2.95 2.64"], "next_states_found": [{"higher_by_eV": {"HSE06": 0.19}, "net_spin_μB": 5, "structure": "One Fe lies 0.23 Å outwards from a site of Se, with 3 In at 2.65 Å."}, {"higher_by_eV": {"HSE06": 0.2}, "net_spin_μB": 3, "structure": "One Fe lies 0.28 Å outwards from a site of Se, with 3 In at 2.65 Å."}]}], "lowest_neutral_shapes_of_the_search": [{"method": "r²SCAN+rVV10, roughly, in the small cell", "above_the_lowest_eV": 0.0, "net_spin_μB": 2, "structure": "One Fe lies 0.09 Å outwards and 1.07 Å sideways from a site of Se, with 1 Se at 2.54 Å and 3 In at 2.56, 2.64 and 2.86 Å. Around a taken site of Se, In–In has closed from 4.01 to 3.32 Å and In–In has closed from 4.01 to 3.42 Å."}, {"method": "r²SCAN+rVV10, roughly, in the small cell", "above_the_lowest_eV": 0.14, "net_spin_μB": 4, "structure": "One Fe lies 0.24 Å outwards from a site of Se, with 3 In at 2.65 and 2.70 (×2) Å."}, {"method": "r²SCAN+rVV10, roughly, in the small cell", "above_the_lowest_eV": 2.11, "net_spin_μB": 0, "structure": "One Fe lies 0.13 Å outwards and 1.01 Å sideways from a site of Se, with 1 Se at 2.35 Å and 3 In at 2.54 (×2) and 2.81 Å. Around a taken site of Se, In–In has closed from 4.01 to 3.30 Å. Of the host's atoms, these have drawn together: In–In from 4.01 to 3.19 Å. Of the host's atoms, these have drawn apart: In–Se from 2.64 to 3.19 Å."}], "the_same_neutral_atoms_as_another_defect": {"lower_by_eV": {"HSE06": 0.2, "r²SCAN+rVV10": 0.17}, "method": "HSE06", "net_spin_μB": 2, "structure": "One Fe lies 0.16 Å beyond the sheet's outer plane of atoms, with 2 Se at 2.39 and 2.48 Å and 3 In at 2.65 (×2) and 2.95 Å. A site of Se is empty, and around it In–In is 3.09, 3.35 and 3.87 Å, against 4.04 Å in the perfect sheet. Of the host's atoms, these have drawn together: In–In from 4.04 to 3.09 Å. Of the host's atoms, these have drawn apart: In–Se from 2.65 to 3.57 Å."}, "run_times": ["r²SCAN+rVV10 single point in our DFT code (36 atoms): 12 s on 4 vCPUs (AMD EPYC).", "r²SCAN+rVV10 rough relaxations of the search, up to eight in turn, in our DFT code, 26 runs (36 atoms): 97 to 3,228 s each on 4 vCPUs (AMD EPYC 9755).", "relaxations with a learned potential, and not DFT (36 atoms): 6 s on one shared H100.", "r²SCAN+rVV10 single point in our DFT code, 2 runs (144 atoms): 93 to 102 s each on 16 vCPUs (AMD EPYC).", "r²SCAN+rVV10 relaxation in our DFT code, in which at least one calculation stopped for want of memory, 18 runs (144 atoms): 216 to 708 s each on 16 vCPUs (AMD EPYC 9755, Intel Xeon 6975P-C).", "r²SCAN+rVV10 relaxation in our DFT code, 18 runs (144 atoms): 24 to 92 s each on one H100.", "HSE06 single point in our DFT code (144 atoms): 15 s on one H200.", "HSE06 relaxation in our DFT code, 26 runs (144 atoms): 29 to 160 s each on one H100.", "r²SCAN+rVV10 search for a lower electronic state in our DFT code, in which at least one calculation stopped for want of memory, 5 runs (144 atoms): 274 to 742 s each on 16 vCPUs (AMD EPYC 9755, Intel Xeon 6975P-C).", "r²SCAN+rVV10 search for a lower electronic state in our DFT code, 5 runs (144 atoms): 33 to 55 s each on one H100.", "HSE06 search for a lower electronic state in our DFT code, 6 runs (144 atoms): 92 to 109 s each on one H100.", "screened hybrid single point in our DFT code (144 atoms): 60 s on one H200.", "screened hybrid single point with a search for a lower electronic state in our DFT code, 4 runs (144 atoms): 330 to 389 s each on one H100.", "rev-vdW-DF2 single point in our DFT code (144 atoms): 48 s on 16 vCPUs (AMD EPYC).", "rev-vdW-DF2 relaxation with a search for a lower electronic state in our DFT code, 4 runs (144 atoms): 890 to 1,521 s each on 16 vCPUs (AMD EPYC 9755).", "r²SCAN+rVV10 spin–orbit single point in our DFT code (144 atoms): 19 s on one H200.", "r²SCAN+rVV10 spin–orbit single point with a search for a lower electronic state in our DFT code, 4 runs (144 atoms): 85 to 108 s each on one H100.", "r²SCAN+rVV10 single point in our DFT code, in which at least one calculation stopped for want of memory, 4 runs (144 atoms): 256 to 562 s each on 16 vCPUs (AMD EPYC 9755).", "r²SCAN+rVV10 single point in our DFT code, 4 runs (144 atoms): 17 to 25 s each on one H100."]}